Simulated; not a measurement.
{"formula": "BaLaMgSbO6", "space_group": "F-43m", "property": "Seebeck coefficient against doping and temperature", "of": {"carriers": "holes"}, "method": {"name": "Boltzmann equation at a constant relaxation time, on HSE06's bands with spin–orbit coupling, as our own script fitted them to its levels and r²SCAN's", "program": "The DFT code and BoltzTraP2 26.3.1", "known_error": "In our only tests with gaps over 1 eV in r²SCAN, on three oxides and TiCoSb, whose gaps reach 2.2 eV, it fell short of all 14 measured coefficients, typically by a third."}, "notes": ["BoltzTraP2 interpolated the bands from 80 k-points that symmetry leaves distinct, and misses further points near the edges by about 1 meV.", "Each mass is that of one parabolic band with as many holes and the same conductivity or Seebeck coefficient.", "While one sign of carrier conducts, the coefficient depends on how the relaxation time changes with energy, and not on its length. The second set of values has scattering in proportion to the density of states, which in doped crystals missed measurements by more, nearly always falling short, and sometimes had the wrong sign.", "Doping only moves the Fermi level in the static crystal's bands, which is crude at 10²¹ per cm³. Phonon drag and polarons are left out, and whether the crystal can be so doped or so heated isn't calculated.", "The remaining notes are on the crystal's structure and ground state.", "The gap in r²SCAN is typically 20 to 30% too narrow, by our tests."], "caution": "Some of these results are doubtful; see the notes after them.", "structure": {"cell": {"a": 8.038}, "sites": [["Ba", "4a", 0, 0, 0], ["La", "4b", 0.5, 0.5, 0.5], ["Mg", "4c", 0.25, 0.25, 0.25], ["Sb", "4d", 0.75, 0.75, 0.75], ["O", "24g", 0.5048, 0.25, 0.25]], "relaxed_in": "r²SCAN", "starting_structure": "a calculated one from the Alexandria database"}, "values": {"net_doping_per_cm3": [1e+18, 1e+19, 1e+20, 1e+21], "seebeck_coefficient_microvolt_per_K": {"300 K": [723, 525, 329, 147], "600 K": [801, 602, 404, 210], "900 K": [846, 647, 449, 253]}, "seebeck_coefficient_with_scattering_by_density_of_states_microvolt_per_K": {"300 K": [650, 453, 263, 112], "600 K": [753, 555, 358, 170], "900 K": [803, 605, 407, 213]}, "conductivity_over_relaxation_time_1e18_per_ohm_m_s": {"300 K": [0.016, 0.16, 1.5, 15], "600 K": [0.013, 0.13, 1.3, 13], "900 K": [0.011, 0.11, 1.1, 11]}, "fermi_level_below_the_valence_band_top_eV": {"300 K": [-0.15, -0.09, -0.02, 0.05], "600 K": [-0.36, -0.24, -0.12, 0.02], "900 K": [-0.59, -0.41, -0.23, -0.04]}, "conductivity_mass_in_electron_masses": {"300 K": [1.8, 1.8, 1.8, 1.9], "600 K": [2.1, 2.1, 2.1, 2.2], "900 K": [2.5, 2.5, 2.5, 2.6]}, "seebeck_mass_in_electron_masses": {"300 K": [5.9, 5.9, 6.0, 5.9], "600 K": [5.4, 5.4, 5.4, 5.2], "900 K": [5.1, 5.1, 5.1, 5.0]}, "highest_power_factor_over_relaxation_time_1e10_W_per_m_K2_s": {"300 K": 32, "600 K": 56, "900 K": 69}, "doping_at_that_power_factor_per_cm3": {"300 K": 9e+20, "600 K": 1e+21, "900 K": 1e+21}, "seebeck_coefficient_at_that_power_factor_microvolt_per_K": {"300 K": 155, "600 K": 210, "900 K": 253}, "gap_of_these_bands_eV": 5.22}, "ground_state": {"method": "r²SCAN", "program": "dft", "energy_above_hull_meV_per_atom": 50, "magnetic_order": "none"}, "notes_on_the_results": {"notes": ["The bands are r²SCAN's, corrected by a fit to HSE06's own levels at 83 k-points. Near the edges the fit misses a point that is left out of it by about 29 meV, on average.", "The bands have a gap of 5.22 eV, against a gap of 3.85 eV in r²SCAN with spin–orbit coupling. HSE06 places f bands only roughly, so these results would be unreliable if the narrow f bands of La lay near a band edge, which this calculation doesn't tell.", "Within 0.3 eV of their top, the valence bands have maxima at Γ (one valley, shared by 2 bands) and at Γ (one valley, 0.02 eV lower). Near the conduction band's bottom the fit misses one of HSE06's own levels by 66 meV.", "The highest power factor is sought among the dopings of 10¹⁷ to 10²¹ per cm³ that give the coefficient the carriers' own sign, and leave the Fermi level within 0.5 eV of the gap. At 600 and 900 K it is still rising at one of those limits.", "The remaining notes are on the crystal's structure and ground state.", "The crystal lies 50 meV per atom above another structure of this formula, one from our own calculations in space group P2_1/m."]}, "run_times": {"this_property": ["r²SCAN+SOC single point with band energies, 4 runs (10 atoms, 4×4×4 k-mesh): from 15 s (bands at 4 k-points) to 40 s (bands at 20 k-points) on 4 vCPUs (Intel Xeon), summing to 1.9 min.", "r²SCAN+SOC single point with band energies (10 atoms, 4×4×4 k-mesh, bands at 78 k-points): 26 s on 16 vCPUs (Intel Xeon).", "Gaussian-process model of a hybrid's correction to the bands, 5 runs: 1 to 8 s each on 4 vCPUs (AMD EPYC), summing to 17 s.", "HSE06+SOC single point with band energies, 4 runs (10 atoms, 3×3×3 k-mesh, light settings): from 73 s (bands at 20 k-points) to 2.0 min (bands at 28 k-points) on 16 vCPUs (Intel Xeon), summing to 6.8 min.", "BoltzTraP2, band interpolation and Boltzmann transport (10 atoms, 36 bands, 80 irreducible k-points): 12 s on 4 vCPUs (AMD EPYC).", "BoltzTraP2, band interpolation and search for valleys (10 atoms, 36 bands, 80 irreducible k-points): 6 s on 4 vCPUs (AMD EPYC).", "Together these used 2.1 vCPU-hours."]}}